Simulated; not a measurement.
{"series": "A molecule parts over two of the surface's atoms (the etchant: HF; the surface: AlN(10-10), with one F on each top Al and one H on each top N; the site: 1; the cation's halogens: F; the atoms to which its halves are drawn: Al and NH)", "what_changes": "the proton's relay", "about": "These values are gathered from the members' own records, and the series may have further members that aren't given here. A pair of members is compared in the methods that have both. The methods disagree on it if two put it in opposite orders, each by more than any stated margin, and it's otherwise too close to tell if one is within that margin. Signs are counted likewise. A percentage is null where the mean size is within the margin. Agreement between methods doesn't show that they're right.", "quantities": [{"quantity": "the barrier from the lowest earlier minimum on the surface to the saddle, in eV", "methods_and_checks": ["Plane-wave PAW DFT on slabs in VASP 6.6.1, with no zero-point terms. A learned potential proposed the structures, r²SCAN+rVV10 converged them, and any other method is a single point on those. This sort of step hasn't been checked against measurements. Where 17 saddles from the same search were set against experiments, mostly for small molecules on silicon and metals, r²SCAN+rVV10's energy from the gas was off by 0.38 eV on average (70% of their mean size), and too low in 16. These checks, and any counts of repeated searches, are from calculations in our DFT code, another code. The quickest 26 of 28 steps that were searched afresh in both codes had the same sort of outcome, though in one a search found only a part of the path. Their r²SCAN+rVV10 barriers and other energies differed by a mean 0.018 eV (under 2%), and by at most 0.05 eV but for two reaction energies (0.13 and 0.28 eV), whose searches probably found different products. The other 2 weren't compared. RPBE has no dispersion term, so can put a state that dispersion binds, as it does a large adsorbed molecule, far too high. The methods' agreement is therefore also counted without it."], "members": [{"member": "HF", "r²SCAN+rVV10": 2.04, "HSE06-D3(BJ)": 2.27, "rev-vdW-DF2": 2.0, "RPBE": 2.39}, {"member": "H₂O", "r²SCAN+rVV10": 1.43, "HSE06-D3(BJ)": 1.67, "rev-vdW-DF2": 1.47, "RPBE": 1.97}, {"member": "none", "r²SCAN+rVV10": 1.69, "HSE06-D3(BJ)": 1.82, "rev-vdW-DF2": 1.67, "RPBE": 1.91}], "agreement": {"margin": 0.03, "all methods but RPBE": {"on_each_member's_sign": {"agree": 3, "disagree": 0}, "on_each_pair's_order": {"agree": 3, "disagree": 0}}, "all methods": {"on_each_member's_sign": {"agree": 3, "disagree": 0}, "on_each_pair's_order": {"agree": 2, "disagree": 1}}, "HSE06-D3(BJ) against r²SCAN+rVV10": {"on_each_member's_sign": {"agree": 3, "disagree": 0}, "on_each_pair's_order": {"agree": 3, "disagree": 0}, "mean_difference": 0.2, "mean_absolute_difference_as_percent_of_the_mean_size": 11.6, "mean_absolute_difference_in_changes_between_members_as_percent_of_their_mean_size": 18.0}, "rev-vdW-DF2 against r²SCAN+rVV10": {"on_each_member's_sign": {"agree": 3, "disagree": 0}, "on_each_pair's_order": {"agree": 3, "disagree": 0}, "mean_difference": -0.00667, "mean_absolute_difference_as_percent_of_the_mean_size": 1.9, "mean_absolute_difference_in_changes_between_members_as_percent_of_their_mean_size": 13.1}, "RPBE against r²SCAN+rVV10": {"on_each_member's_sign": {"agree": 3, "disagree": 0}, "on_each_pair's_order": {"agree": 2, "disagree": 1}, "mean_difference": 0.37, "mean_absolute_difference_as_percent_of_the_mean_size": 21.5, "mean_absolute_difference_in_changes_between_members_as_percent_of_their_mean_size": 52.5}}}, {"quantity": "the largest rise on the whole way from the reactants to the products, any desorption included, in eV", "methods_and_checks": ["Plane-wave PAW DFT on slabs in VASP 6.6.1, with no zero-point terms. A learned potential proposed the structures, r²SCAN+rVV10 converged them, and any other method is a single point on those. This sort of step hasn't been checked against measurements. Where 17 saddles from the same search were set against experiments, mostly for small molecules on silicon and metals, r²SCAN+rVV10's energy from the gas was off by 0.38 eV on average (70% of their mean size), and too low in 16. These checks, and any counts of repeated searches, are from calculations in our DFT code, another code. The quickest 26 of 28 steps that were searched afresh in both codes had the same sort of outcome, though in one a search found only a part of the path. Their r²SCAN+rVV10 barriers and other energies differed by a mean 0.018 eV (under 2%), and by at most 0.05 eV but for two reaction energies (0.13 and 0.28 eV), whose searches probably found different products. The other 2 weren't compared. RPBE has no dispersion term, so can put a state that dispersion binds, as it does a large adsorbed molecule, far too high. The methods' agreement is therefore also counted without it."], "members": [{"member": "HF", "note": "It includes the relay's own desorption. In r²SCAN+rVV10 its surface after the step lies 0.34 eV above the lowest product found, so a better way to the gas may need up to that much less.", "r²SCAN+rVV10": 2.3, "HSE06-D3(BJ)": 2.37, "rev-vdW-DF2": 2.19, "RPBE": 2.39}, {"member": "H₂O", "note": "It includes the relay's own desorption.", "r²SCAN+rVV10": 2.12, "HSE06-D3(BJ)": 2.13, "rev-vdW-DF2": 2.1, "RPBE": 2.03}, {"member": "none", "r²SCAN+rVV10": 1.69, "HSE06-D3(BJ)": 1.82, "rev-vdW-DF2": 1.67, "RPBE": 1.91}], "agreement": {"margin": 0.03, "all methods but RPBE": {"on_each_member's_sign": {"agree": 3, "disagree": 0}, "on_each_pair's_order": {"agree": 3, "disagree": 0}}, "all methods": {"on_each_member's_sign": {"agree": 3, "disagree": 0}, "on_each_pair's_order": {"agree": 3, "disagree": 0}}, "HSE06-D3(BJ) against r²SCAN+rVV10": {"on_each_member's_sign": {"agree": 3, "disagree": 0}, "on_each_pair's_order": {"agree": 3, "disagree": 0}, "mean_difference": 0.07, "mean_absolute_difference_as_percent_of_the_mean_size": 3.4, "mean_absolute_difference_in_changes_between_members_as_percent_of_their_mean_size": 19.7}, "rev-vdW-DF2 against r²SCAN+rVV10": {"on_each_member's_sign": {"agree": 3, "disagree": 0}, "on_each_pair's_order": {"agree": 3, "disagree": 0}, "mean_difference": -0.05, "mean_absolute_difference_as_percent_of_the_mean_size": 2.5, "mean_absolute_difference_in_changes_between_members_as_percent_of_their_mean_size": 14.8}, "RPBE against r²SCAN+rVV10": {"on_each_member's_sign": {"agree": 3, "disagree": 0}, "on_each_pair's_order": {"agree": 3, "disagree": 0}, "mean_difference": 0.0733, "mean_absolute_difference_as_percent_of_the_mean_size": 6.5, "mean_absolute_difference_in_changes_between_members_as_percent_of_their_mean_size": 50.8}}}, {"quantity": "the saddle's energy from the gas, in eV", "methods_and_checks": ["Plane-wave PAW DFT on slabs in VASP 6.6.1, with no zero-point terms. A learned potential proposed the structures, r²SCAN+rVV10 converged them, and any other method is a single point on those. This sort of step hasn't been checked against measurements. Where 17 saddles from the same search were set against experiments, mostly for small molecules on silicon and metals, r²SCAN+rVV10's energy from the gas was off by 0.38 eV on average (70% of their mean size), and too low in 16. These checks, and any counts of repeated searches, are from calculations in our DFT code, another code. The quickest 26 of 28 steps that were searched afresh in both codes had the same sort of outcome, though in one a search found only a part of the path. Their r²SCAN+rVV10 barriers and other energies differed by a mean 0.018 eV (under 2%), and by at most 0.05 eV but for two reaction energies (0.13 and 0.28 eV), whose searches probably found different products. The other 2 weren't compared. RPBE has no dispersion term, so can put a state that dispersion binds, as it does a large adsorbed molecule, far too high. The methods' agreement is therefore also counted without it."], "members": [{"member": "HF", "r²SCAN+rVV10": 0.93, "HSE06-D3(BJ)": 1.35, "rev-vdW-DF2": 1.1, "RPBE": 2.12}, {"member": "H₂O", "r²SCAN+rVV10": 0.17, "HSE06-D3(BJ)": 0.55, "rev-vdW-DF2": 0.36, "RPBE": 1.45}, {"member": "none", "r²SCAN+rVV10": 1.12, "HSE06-D3(BJ)": 1.34, "rev-vdW-DF2": 1.21, "RPBE": 1.76}], "agreement": {"margin": 0.03, "all methods but RPBE": {"on_each_member's_sign": {"agree": 3, "disagree": 0}, "on_each_pair's_order": {"agree": 2, "disagree": 0, "too_close_to_tell": 1}}, "all methods": {"on_each_member's_sign": {"agree": 3, "disagree": 0}, "on_each_pair's_order": {"agree": 2, "disagree": 1}}, "HSE06-D3(BJ) against r²SCAN+rVV10": {"on_each_member's_sign": {"agree": 3, "disagree": 0}, "on_each_pair's_order": {"agree": 2, "disagree": 0, "too_close_to_tell": 1}, "mean_difference": 0.34, "mean_absolute_difference_as_percent_of_the_mean_size": 45.9, "mean_absolute_difference_in_changes_between_members_as_percent_of_their_mean_size": 21.1}, "rev-vdW-DF2 against r²SCAN+rVV10": {"on_each_member's_sign": {"agree": 3, "disagree": 0}, "on_each_pair's_order": {"agree": 3, "disagree": 0}, "mean_difference": 0.15, "mean_absolute_difference_as_percent_of_the_mean_size": 20.3, "mean_absolute_difference_in_changes_between_members_as_percent_of_their_mean_size": 10.5}, "RPBE against r²SCAN+rVV10": {"on_each_member's_sign": {"agree": 3, "disagree": 0}, "on_each_pair's_order": {"agree": 2, "disagree": 1}, "mean_difference": 1.04, "mean_absolute_difference_as_percent_of_the_mean_size": 140.1, "mean_absolute_difference_in_changes_between_members_as_percent_of_their_mean_size": 67.4}}}, {"quantity": "the adsorption energy, in eV", "methods_and_checks": ["Plane-wave PAW DFT on slabs in VASP 6.6.1, with no zero-point terms. A learned potential proposed the structures, r²SCAN+rVV10 converged them, and any other method is a single point on those. This sort of step hasn't been checked against measurements. Where 17 saddles from the same search were set against experiments, mostly for small molecules on silicon and metals, r²SCAN+rVV10's energy from the gas was off by 0.38 eV on average (70% of their mean size), and too low in 16. These checks, and any counts of repeated searches, are from calculations in our DFT code, another code. The quickest 26 of 28 steps that were searched afresh in both codes had the same sort of outcome, though in one a search found only a part of the path. Their r²SCAN+rVV10 barriers and other energies differed by a mean 0.018 eV (under 2%), and by at most 0.05 eV but for two reaction energies (0.13 and 0.28 eV), whose searches probably found different products. The other 2 weren't compared. RPBE has no dispersion term, so can put a state that dispersion binds, as it does a large adsorbed molecule, far too high. The methods' agreement is therefore also counted without it."], "members": [{"member": "HF", "r²SCAN+rVV10": -1.11, "HSE06-D3(BJ)": -0.92, "rev-vdW-DF2": -0.9, "RPBE": -0.27}, {"member": "H₂O", "r²SCAN+rVV10": -1.27, "HSE06-D3(BJ)": -1.12, "rev-vdW-DF2": -1.11, "RPBE": -0.52}, {"member": "none", "r²SCAN+rVV10": -0.57, "HSE06-D3(BJ)": -0.48, "rev-vdW-DF2": -0.46, "RPBE": -0.15}], "agreement": {"margin": 0.03, "all methods but RPBE": {"on_each_member's_sign": {"agree": 3, "disagree": 0}, "on_each_pair's_order": {"agree": 3, "disagree": 0}}, "all methods": {"on_each_member's_sign": {"agree": 3, "disagree": 0}, "on_each_pair's_order": {"agree": 3, "disagree": 0}}, "HSE06-D3(BJ) against r²SCAN+rVV10": {"on_each_member's_sign": {"agree": 3, "disagree": 0}, "on_each_pair's_order": {"agree": 3, "disagree": 0}, "mean_difference": 0.143, "mean_absolute_difference_as_percent_of_the_mean_size": 14.6, "mean_absolute_difference_in_changes_between_members_as_percent_of_their_mean_size": 14.3}, "rev-vdW-DF2 against r²SCAN+rVV10": {"on_each_member's_sign": {"agree": 3, "disagree": 0}, "on_each_pair's_order": {"agree": 3, "disagree": 0}, "mean_difference": 0.16, "mean_absolute_difference_as_percent_of_the_mean_size": 16.3, "mean_absolute_difference_in_changes_between_members_as_percent_of_their_mean_size": 14.3}, "RPBE against r²SCAN+rVV10": {"on_each_member's_sign": {"agree": 3, "disagree": 0}, "on_each_pair's_order": {"agree": 3, "disagree": 0}, "mean_difference": 0.67, "mean_absolute_difference_as_percent_of_the_mean_size": 68.1, "mean_absolute_difference_in_changes_between_members_as_percent_of_their_mean_size": 60.0}}}, {"quantity": "the reaction energy, in eV", "methods_and_checks": ["Plane-wave PAW DFT on slabs in VASP 6.6.1, with no zero-point terms. A learned potential proposed the structures, r²SCAN+rVV10 converged them, and any other method is a single point on those. This sort of step hasn't been checked against measurements. Where 17 saddles from the same search were set against experiments, mostly for small molecules on silicon and metals, r²SCAN+rVV10's energy from the gas was off by 0.38 eV on average (70% of their mean size), and too low in 16. These checks, and any counts of repeated searches, are from calculations in our DFT code, another code. The quickest 26 of 28 steps that were searched afresh in both codes had the same sort of outcome, though in one a search found only a part of the path. Their r²SCAN+rVV10 barriers and other energies differed by a mean 0.018 eV (under 2%), and by at most 0.05 eV but for two reaction energies (0.13 and 0.28 eV), whose searches probably found different products. The other 2 weren't compared. RPBE has no dispersion term, so can put a state that dispersion binds, as it does a large adsorbed molecule, far too high. The methods' agreement is therefore also counted without it. A relay comes back unchanged, so it can't change this energy. Any differences here only show which forms of the surface and the product each case's search found."], "members": [{"member": "HF", "note": "It's to the lowest product found, which is at another bond or site than the path. The path's own is +1.19 eV in r²SCAN+rVV10.", "r²SCAN+rVV10": 0.85, "HSE06-D3(BJ)": 1.01, "rev-vdW-DF2": 0.99, "RPBE": 1.51}, {"member": "H₂O", "r²SCAN+rVV10": 0.85, "HSE06-D3(BJ)": 1.01, "rev-vdW-DF2": 0.99, "RPBE": 1.51}, {"member": "none", "r²SCAN+rVV10": 0.85, "HSE06-D3(BJ)": 1.01, "rev-vdW-DF2": 0.99, "RPBE": 1.51}], "agreement": {"margin": 0.03, "all methods but RPBE": {"on_each_member's_sign": {"agree": 3, "disagree": 0}, "on_each_pair's_order": {"agree": 0, "disagree": 0, "too_close_to_tell": 3}}, "all methods": {"on_each_member's_sign": {"agree": 3, "disagree": 0}, "on_each_pair's_order": {"agree": 0, "disagree": 0, "too_close_to_tell": 3}}, "HSE06-D3(BJ) against r²SCAN+rVV10": {"on_each_member's_sign": {"agree": 3, "disagree": 0}, "on_each_pair's_order": {"agree": 0, "disagree": 0, "too_close_to_tell": 3}, "mean_difference": 0.16, "mean_absolute_difference_as_percent_of_the_mean_size": 18.8, "mean_absolute_difference_in_changes_between_members_as_percent_of_their_mean_size": null}, "rev-vdW-DF2 against r²SCAN+rVV10": {"on_each_member's_sign": {"agree": 3, "disagree": 0}, "on_each_pair's_order": {"agree": 0, "disagree": 0, "too_close_to_tell": 3}, "mean_difference": 0.14, "mean_absolute_difference_as_percent_of_the_mean_size": 16.5, "mean_absolute_difference_in_changes_between_members_as_percent_of_their_mean_size": null}, "RPBE against r²SCAN+rVV10": {"on_each_member's_sign": {"agree": 3, "disagree": 0}, "on_each_pair's_order": {"agree": 0, "disagree": 0, "too_close_to_tell": 3}, "mean_difference": 0.66, "mean_absolute_difference_as_percent_of_the_mean_size": 77.6, "mean_absolute_difference_in_changes_between_members_as_percent_of_their_mean_size": null}}}]}